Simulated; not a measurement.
{"formula": "ScZrAu", "space_group": "Pnma", "property": "orbital make-up of the electronic states", "method": {"name": "r²SCAN, with Löwdin's projections of the states", "program": "our DFT code", "known_error": "In our tests on 61 crystals, our DFT code and VASP agreed within 0.05 eV on a centre and 1 point on a share nine times in ten, but another choice of orbitals often changes a share by 10 to 60% of itself, and typically moves a centre by 0.1 eV, or by 0.3 for an early metal's d and 0.7 for a metal's p."}, "notes": ["Our DFT code projects the states on free atoms' orbitals, made orthogonal by Löwdin's method, and our own script averages over energy, so counts and shares are approximate.", "A shell's centre is the mean energy of the middle 80% of its filled states, over all its element's atoms, and its marks are the means around their 10% and 90% points. Its count includes its share of the bonds, so a formally empty shell has one too.", "Energies are from the Fermi level, and states are counted down to −12 eV, or −17 for Sc 3d and Zr 4d. A shell may have gaps between its marks, so its centre is a mean and needn't be a level. Weight in a distant band can pull a mark far out, and the centre too.", "Densities of states are of both spins, and are converged to about 5%, except beside narrow peaks and in dips. Those at the Fermi level are averaged over about 0.1 eV, so beside a steep edge they take in its tail.", "The rest of the states lies in shells that aren't named, such as most elements' outer s, or in no orbital, as between the atoms. Most metals' empty p shells aren't projected on, so their neighbours' counts and shares take in part of that weight.", "The d shell of Sc is wide enough to take in part of the neighbours' states, so its weight in the filled states and at the Fermi level can be too high.", "These states are calculated without spin–orbit coupling, which would split Au 5d."], "values": {"filled_shells": {"Sc 3d": {"electrons_per_atom": 1.8, "centre_eV": -1.83, "lower_mark_eV": -5.6, "upper_mark_eV": -0.5}, "Zr 4d": {"electrons_per_atom": 3.2, "centre_eV": -2.32, "lower_mark_eV": -5.9, "upper_mark_eV": -0.6}, "Au 5d": {"electrons_per_atom": 9.4, "centre_eV": -5.83, "lower_mark_eV": -6.2, "upper_mark_eV": -5.4}}, "states_at_the_fermi_level_per_eV_per_atom": 0.37, "mean_states_per_eV_per_atom_in_ranges_from_the_fermi_level": {"−1.5 to 0 eV": 0.69, "−0.3 to 0 eV": 0.22, "0 to 0.3 eV": 1.54, "0 to 1.5 eV": 1.31}, "shares_at_the_fermi_level_percent": {"Zr 4d": 49, "Sc 3d": 39, "Au 5d": 7, "the rest": 6}, "states_at_the_fermi_level_per_eV_per_atom_of_its_element": {"Sc 3d": 0.43, "Zr 4d": 0.54, "Au 5d": 0.074}}, "structure": {"cell": {"a": 6.586, "b": 4.71, "c": 8.266}, "sites": [["Sc", "4c", 0.0114, 0.25, 0.195], ["Zr", "4c", 0.1743, 0.25, 0.5822], ["Au", "4c", 0.252, 0.25, 0.9085]], "relaxed_in": "r²SCAN", "starting_structure": "a calculated one from the Alexandria database"}, "ground_state": {"method": "r²SCAN", "program": "our DFT code", "energy_above_hull_meV_per_atom": 57, "magnetic_order": "none"}, "notes_on_the_results": {"notes": ["Within 1.5 eV of the Fermi level the density of states, per eV and atom and averaged over about 0.1 eV, is highest (2.08) at +0.35 eV. It stays above half of that from +0.08 to +0.88 eV. Within 1.5 eV of the Fermi level it is lowest (0.23) at −0.15 eV."]}, "run_times": {"this_property": ["Our DFT code, r²SCAN single point with density of states (12 atoms, 240 k-points, 1,120-point k-mesh for the density of states): 2.6 min on 16 vCPUs (Intel Xeon)."]}}